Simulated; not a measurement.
{"formula": "MnScInF6", "space_group": "P312", "property": "phonon spectrum", "method": {"name": "harmonic phonons by finite displacements in r²SCAN+U", "program": "The DFT code for the forces and phonopy 4.13 for the dynamical matrices, with our own scripts for the force constants, their interpolation and the sums", "known_error": "In our tests of r²SCAN on magnetic insulators, mostly with a U, the highest optical frequency at Γ, without any longitudinal shift, was typically 1% from the measured one and at worst 35% (17 crystals), and the entropy, which lacks the spins' part, up to 22% too low (4). Those tests had phonopy's usual interpolation, and not this one, which hasn't been tested against measurement. It's least sure for the softest sound waves, which it can make too stiff or too soft, and so for the displacements, above all in layers, chains or molecules."}, "notes": ["The force constants are from frozen waves at 4 distinct wavevectors, on a superlattice that is at least 11 Å across.", "The LO–TO splitting is from Born charges and ε∞ found by perturbation theory with PBEsol+U, on the crystal as relaxed in PBEsol+U, with a U of 3.9 eV on Mn, so the longitudinal modes and the highest frequency are less sure than the rest.", "The optical frequencies at Γ are without the shift of the longitudinal modes.", "The sums over the modes are given whether or not the crystal survives to each temperature, and leave out anharmonicity, thermal expansion and the spins' part.", "An instability between the calculated wavevectors could be missed, as could a weak one to a uniform strain.", "The Debye temperature is that of a Debye spectrum with the same mean frequency, and can lie far from the usual one, which rests on the sound waves.", "The remaining notes are on the crystal's structure and ground state.", "In our tests on five chlorides and bromides, the gap in r²SCAN with a U was up to 1.5 eV too narrow. We have tested no fluoride, whose gap may be several eV too narrow.", "r²SCAN+U can choose the wrong magnetic order, or give one to a crystal that really has none."], "caution": "The crystal's structure or ground state is in some doubt; see the notes after the results.", "structure": {"cell": {"a": 5.631, "c": 5.71}, "sites": [["Mn", "1a", 0, 0, 0], ["Sc", "1c", "1/3", "2/3", 0], ["In", "1f", "2/3", "1/3", 0.5], ["F", "6l", 0.0556, 0.3468, 0.1943]], "relaxed_in": "r²SCAN+U (U = 1.7 eV on Mn)", "starting_structure": "a calculated one from the Alexandria database"}, "values": {"has_imaginary_modes": false, "highest_frequency_cm-1": 532, "optical_frequencies_at_gamma_cm-1": [50, 50, 58, 91, 93, 93, 122, 147, 175, 175, 224, 224, 253, 253, 307, 333, 333, 344, 344, 386, 427, 450, 450, 480], "highest_longitudinal_frequency_at_gamma_cm-1": 532, "frequencies_at_zone_boundary_cm-1": {"M": [20, 34, 44, 50, 65, 69, 89, 101, 129, 138, 153, 163, 165, 205, 235, 268, 272, 292, 329, 355, 360, 363, 389, 417, 449, 484, 527], "L": [24, 36, 43, 49, 60, 64, 92, 108, 118, 131, 146, 156, 168, 204, 243, 258, 281, 299, 333, 348, 351, 376, 379, 427, 461, 479, 490], "A": [39, 39, 42, 42, 57, 85, 85, 86, 108, 124, 151, 179, 179, 239, 239, 250, 250, 324, 330, 330, 353, 353, 385, 440, 440, 479, 526]}, "dispersion_cm-1": {"(ζ, 0, 0)": {"ζ = 0": [0, 0, 0, 50, 58, 74, 91, 93, 93, 122, 147, 175, 183, 224, 235, 253, 255, 307, 333, 344, 345, 381, 386, 427, 450, 480, 532], "ζ = 1/4*": [15, 31, 48, 55, 59, 78, 90, 91, 100, 129, 139, 175, 188, 218, 225, 261, 264, 301, 329, 348, 353, 374, 388, 423, 450, 482, 529], "ζ = 1/2": [20, 34, 44, 50, 65, 69, 89, 101, 129, 138, 153, 163, 165, 205, 235, 268, 272, 292, 329, 355, 360, 363, 389, 417, 449, 484, 527]}, "(ζ, ζ, 0)": {"ζ = 0": [0, 0, 0, 50, 58, 74, 91, 93, 93, 122, 147, 175, 183, 224, 235, 253, 255, 307, 333, 344, 345, 381, 386, 427, 450, 480, 532], "ζ = 1/3*": [39, 42, 43, 55, 59, 74, 85, 112, 123, 129, 132, 183, 190, 206, 214, 265, 283, 287, 329, 356, 358, 362, 378, 414, 484, 490, 498], "ζ = 1/2": [20, 34, 44, 50, 65, 69, 89, 101, 129, 138, 153, 163, 165, 205, 235, 268, 272, 292, 329, 355, 360, 363, 389, 417, 449, 484, 527]}, "(0, 0, ζ)": {"ζ = 0": [0, 0, 0, 50, 50, 85, 93, 93, 101, 136, 147, 175, 175, 224, 224, 253, 253, 322, 333, 333, 345, 345, 386, 450, 450, 480, 520], "ζ = 1/4*": [22, 23, 38, 49, 49, 89, 89, 90, 103, 129, 150, 176, 178, 230, 231, 251, 253, 323, 330, 332, 349, 350, 385, 444, 446, 479, 523], "ζ = 1/2": [39, 39, 42, 42, 57, 85, 85, 86, 108, 124, 151, 179, 179, 239, 239, 250, 250, 324, 330, 330, 353, 353, 385, 440, 440, 479, 526]}}, "density_of_states": {"bin_width_cm-1": 40, "percent_of_modes": [6, 15, 11, 9, 7, 7, 7, 4, 12, 7, 3, 6, 6, 1]}, "mean_frequency_cm-1": 228, "mean_frequency_by_element_cm-1": {"Mn": 194, "Sc": 300, "In": 50, "F": 251}, "debye_temperature_of_the_mean_frequency_K": 437, "widest_gap_cm-1": 25, "branch_groups": [{"branches": 13, "range_cm-1": [0, 193], "kinetic_energy_percent": {"F": 57, "In": 23, "Mn": 13}}, {"branches": 2, "range_cm-1": [203, 243], "kinetic_energy_percent": {"F": 72, "Mn": 15, "Sc": 13}}, {"branches": 8, "range_cm-1": [250, 389], "kinetic_energy_percent": {"F": 83, "Mn": 12}}, {"branches": 4, "range_cm-1": [414, 532], "kinetic_energy_percent": {"F": 63, "Sc": 35}}], "zero_point_energy_meV_per_atom": 42.4, "vibrational_free_energy_meV_per_atom": {"50 K": 41, "100 K": 37, "200 K": 18, "298 K": -10, "600 K": -137, "1000 K": -363}, "vibrational_entropy_J_per_K_mol_atoms": {"50 K": 5.4, "100 K": 12.2, "200 K": 23.3, "298 K": 31.6, "600 K": 47.8, "1000 K": 60.3}, "isochoric_heat_capacity_J_per_K_mol_atoms": {"50 K": 7.2, "100 K": 12.7, "200 K": 19.3, "298 K": 21.9, "600 K": 24.1, "1000 K": 24.6}, "isochoric_specific_heat_at_298_K_J_per_g_K": 0.6, "mean_on_site_force_constant_N_per_m": {"Mn": 164, "Sc": 315, "In": 23, "F": 92}, "rms_displacement_along_one_axis_at_298_K_Å": {"Mn": 0.152, "Sc": 0.142, "In": 0.199, "F": 0.187}, "rms_displacement_along_one_axis_at_0_K_Å": {"Mn": 0.053, "Sc": 0.051, "In": 0.059, "F": 0.077}, "rms_displacement_by_axis_at_298_K_Å": {"Mn": {"c": 0.194, "perpendicular to c": 0.125}, "Sc": {"c": 0.173, "perpendicular to c": 0.123}, "In": {"c": 0.196, "perpendicular to c": 0.201}, "F": {"c": 0.205, "perpendicular to c": 0.178}}}, "ground_state": {"method": "r²SCAN+U", "program": "dft", "energy_above_hull_meV_per_atom": 69, "magnetic_order": "ferromagnetic", "kind_of_order_is_decided_in_this_method": false}, "notes_on_the_results": {"notes": ["For the interpolation, each force constant, apart from the dipoles' part, which is summed by Ewald's method, is shared among its pair's periodic images, with weights that fall as the seventh power of their distance, and the shares are then adjusted to meet Born and Huang's conditions of rotational invariance and zero stress. That leaves the modes at the superlattice's own wavevectors as they were calculated.", "The zone's boundary is listed only where a wave doubles the cell. The softest mode there has 49% of its kinetic energy on In and 40% on F. F moves furthest.", "The forces are those of its calculated ferromagnetic order at 0 K.", "The dispersion's lines are in the reciprocal axes of the conventional cell, and run from Γ up to the wave that doubles the primitive cell. A point with * is interpolated, which is least sure for the lowest branches, and can make a real mode imaginary, or an imaginary one real. At ζ = 0 the longitudinal modes have their shift for that direction.", "The remaining notes are on the crystal's structure and ground state.", "The magnetic order is undecided, since the lowest states are too close to rank with confidence.", "The gap depends on the order: in r²SCAN+U and on the same k-points, another state, with opposed spins and no net moment, has a gap that is 0.26 eV wider."]}, "run_times": {"this_property": ["r²SCAN+U single point, 13 runs (9 atoms, 4×4×4 k-mesh, spin-polarised): 12 to 24 s each on 4 vCPUs (AMD EPYC), summing to 4.7 min.", "r²SCAN+U single point, 34 runs (18 atoms, 32 k-points, spin-polarised): 10 to 19 s each on 16 vCPUs, summing to 7.5 min.", "PBEsol+U single point (9 atoms, 4×4×4 k-mesh, spin-polarised): 8 s on 4 vCPUs (AMD EPYC).", "PBEsol+U relaxation (9 atoms, 4×4×4 k-mesh, spin-polarised, 7 steps): 17 s on 4 vCPUs (AMD EPYC).", "PBEsol+U relaxation (9 atoms, 7×7×7 k-mesh, spin-polarised, 2 steps): 9 s on 16 vCPUs (AMD EPYC).", "PBEsol+U single point with band energies, 3 runs (9 atoms, 7×7×7 k-mesh, spin-polarised): from 14 s (bands at 15 k-points) to 25 s (bands at 68 k-points) on 4 vCPUs (AMD EPYC), summing to 54 s.", "PBEsol+U DFPT permittivity and Born charges with their ground state (9 atoms, 4×4×4 k-mesh, further k-points of its own for the field's response, spin-polarised): 29 s on 4 vCPUs (AMD EPYC).", "phonopy, phonon spectrum and thermal properties from given force constants (9 atoms): 3 s on 4 vCPUs (AMD EPYC).", "phonopy, phonon spectrum and thermal properties from given force constants (9 atoms): 13 s on 1 vCPU (Intel Xeon).", "phonopy, phonon density of states from given force constants (9 atoms): 5 s on 1 vCPU (Intel Xeon).", "phonopy, phonon dispersion from given force constants (9 atoms): 1 s on 1 vCPU (Intel Xeon).", "Together these used 2.5 vCPU-hours."]}}